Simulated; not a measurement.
{"material": "amorphous SiO₂/largely crystalline HfO₂ with an oxide layer of 75% Y and 25% P", "family": "dipole layers between amorphous silica and largely crystalline hafnia", "design": {"dopant": "P", "codopant": "Y", "share": 75}, "added_cations_1e14_per_cm2": {"P": 1.81, "Y": 5.44}, "method": "Learned potentials made this structure. NEP89 quenched the two films, and PET-MAD relaxed them, and then, with every mass set to 25 u, melted the middle of the stack at 5000 K, held it at 3200 K for 4.5 ps, cooled it to 1400 K in 9 ps and then to 100 K, and relaxed it. r²SCAN at 500 eV (PAW, Γ point, dipole correction) then relaxed it for up to 12 steps, towards 0.12 eV/Å. Atoms tagged 0 stayed where the potentials put them, and those tagged 2 moved as one body. The undoped stacks' and crystalline oxides' values were calculated beforehand in the DFT code, with the same PAW files. A threshold shift is the vacuum step of a blank, which is the same stack with a layer of HfO₂, less this stack's. In trials with P alone, no chain of bonds joined the silica to the hafnia in 3 of 16 cells. The shift of such a cell is that of two separate faces with the oxide between them, and not of a bonded gate stack.", "check_against_measurements": "This method missed its check: for six elements, differences between mean shifts were 0.32 V off, where 0.25 was allowed and predicting no change gives 0.44. That supports a large change's direction, and not its size. The other quantities are unchecked. No measured shift was compared for P. Measured with Y alone, in other stacks: −0.14 V for 0.1 nm of its oxide, and −0.22 V for 0.7 nm (Zheng et al., IEEE Transactions on Electron Devices, 2022).", "limits": "There is no silicon channel, gate metal or fixed charge, and the layer was put at the interface by hand. The potentials have no explicit long-range electrostatics. PET-MAD's energies favour large dipoles more than r²SCAN's do, so it probably exaggerates differences between layers. The slab's free faces can set its gap. The melt's height is fixed by an assumed volume for each oxide, which the added thickness mostly repeats.", "note": "This is one small glass. Its step scatters from glass to glass by 0.6 to 1.2 V, depending on the layer, so only the mean of many is a prediction. A state's shares are as the DFT code divides it among the atoms, and another division would give other shares.", "zero_of_the_shifts": "The blank only adds HfO₂ to HfO₂, which should shift nothing, yet its vacuum step lies 0.26 ± 0.05 V from that of the stack with no layer, for an unknown cause. So the zero of these shifts is unsure by about that much, and those from the blank were mostly more negative than the measured ones.", "threshold_shift_of_all_cells_V": {"mean": -0.339, "standard_error": 0.076, "cells": 128, "mean_from_the_stack_with_no_layer": -0.074}, "r2SCAN": {"vacuum_step_hafnia_less_silica_eV": -1.081, "slab_gap_eV": 3.604, "highest_filled_state_shares": {"O": 0.95, "Si": 0.02, "Hf": 0.0, "Y": 0.03, "P": 0.0}, "lowest_empty_state_shares": {"O": 0.42, "Si": 0.0, "Hf": 0.57, "Y": 0.0, "P": 0.0}, "threshold_shift_V": -0.76, "largest_force_left_eV_per_angstrom": 0.119, "dopants": {"P": {"effective_coordination_number": 3.94, "oxygen_bond_angstrom": 1.539, "share_of_its_oxygens_on_Si": 0.0, "share_of_its_oxygens_on_Hf": 0.62}, "Y": {"effective_coordination_number": 5.11, "oxygen_bond_angstrom": 2.27, "share_of_its_oxygens_on_Si": 0.36, "share_of_its_oxygens_on_Hf": 0.56}}, "Si_O_Si_bridges": 43, "oxygens_on_one_Si": 10, "O_O_bonds": 0}, "structure_from_the_learned_potentials": {"cell_angstrom": [10.5, 10.5, 30.0], "elements": "O Si O Si O O Si Si O Si O Si O O O O Si O O O O Si Si O O O Si O O O O O Si O O O O Si O O O O Si O O Si Si Si O O O Si O O Si O O O O O O Si Si O O O O O Si Si Si Si O Hf O O Hf O O O Hf Hf O O O Hf O Hf O Hf O O Hf O O O O Hf O O O O O Hf Hf O O Hf Hf O O Hf Hf O Hf O O Hf O O O O O O O O Hf O Hf O Hf O O O O O O Hf O O O Hf Hf Hf O Y O O O P P O O Y O O O Y Y Y Y O O O O O", "tags": "0011100001111100010101111001100101010111011010111111001101100000000000111122222221121211112122221211111121212222222221211112222111221212111121111111111111111111111111", "positions_angstrom": [[10.264, 2.8, 5.675], [2.263, 7.018, 7.219], [5.854, 7.964, 13.635], [8.628, 0.254, 13.447], [1.695, 8.354, 10.897], [3.798, 2.827, 8.464], [10.419, 5.594, 7.715], [8.931, 3.667, 6.184], [3.517, 6.931, 6.216], [5.851, 9.501, 13.12], [4.662, 1.215, 10.35], [3.835, 2.592, 10.084], [5.16, 0.706, 17.93], [4.013, 9.043, 10.04], [2.628, 7.058, 8.8], [5.298, 7.05, 8.04], [6.586, 6.3, 8.632], [8.598, 8.367, 16.449], [7.691, 7.498, 8.697], [8.623, 6.452, 10.857], [1.378, 5.684, 7.036], [1.316, 1.844, 11.836], [3.208, 9.706, 14.778], [8.907, 2.437, 10.013], [0.822, 0.357, 11.235], [4.754, 1.205, 6.523], [3.985, 2.627, 6.86], [5.969, 9.754, 11.458], [1.811, 2.073, 13.358], [5.816, 10.239, 8.493], [1.142, 0.468, 6.305], [4.386, 10.019, 13.696], [9.658, 3.0, 8.745], [2.952, 8.707, 18.182], [2.437, 2.69, 6.311], [2.364, 2.389, 10.713], [10.167, 6.987, 8.491], [7.88, 5.665, 12.155], [3.215, 0.327, 15.981], [9.461, 1.087, 14.522], [7.506, 3.908, 5.397], [1.916, 6.211, 13.428], [5.179, 10.191, 10.085], [3.308, 9.922, 7.615], [8.376, 1.341, 12.216], [5.055, 7.336, 6.453], [0.68, 9.562, 10.245], [9.055, 7.443, 9.626], [6.163, 5.539, 9.922], [0.06, 2.918, 11.888], [9.707, 8.826, 10.221], [5.092, 5.383, 11.077], [1.452, 8.335, 6.711], [1.031, 9.946, 8.711], [3.102, 7.73, 10.199], [4.437, 3.906, 10.892], [5.306, 8.948, 6.229], [6.168, 5.622, 12.281], [9.424, 9.385, 13.094], [5.923, 6.235, 5.587], [10.247, 4.506, 8.897], [1.723, 9.815, 7.29], [6.281, 4.722, 6.158], [6.855, 5.044, 7.648], [4.933, 3.802, 6.23], [8.547, 2.899, 7.566], [9.44, 5.187, 6.493], [0.447, 2.175, 8.16], [0.943, 2.064, 6.59], [4.836, 10.209, 7.187], [3.955, 1.322, 17.08], [8.965, 2.694, 11.612], [2.088, 4.04, 19.381], [1.954, 7.13, 16.997], [0.66, 6.423, 24.539], [0.655, 8.865, 24.601], [9.409, 2.477, 24.178], [2.406, 6.472, 22.581], [4.155, 6.422, 24.538], [2.407, 1.225, 22.597], [2.406, 7.718, 24.17], [2.797, 4.061, 17.381], [0.041, 10.034, 16.674], [9.406, 9.197, 22.788], [4.389, 2.633, 16.173], [5.908, 2.477, 24.178], [3.873, 7.68, 20.625], [5.745, 0.76, 19.877], [8.04, 7.949, 20.868], [2.548, 5.985, 20.389], [5.903, 6.476, 22.58], [0.589, 5.316, 20.949], [0.659, 5.059, 23.063], [2.406, 3.943, 22.781], [7.657, 8.865, 24.603], [0.657, 3.621, 24.597], [0.393, 7.752, 15.605], [9.406, 7.721, 24.171], [7.569, 0.436, 20.938], [4.177, 4.984, 21.008], [3.246, 6.222, 18.423], [9.707, 4.143, 14.99], [5.051, 4.268, 18.032], [9.766, 7.051, 20.533], [4.157, 10.311, 23.079], [4.005, 10.479, 20.871], [9.409, 6.473, 22.584], [10.467, 4.355, 18.946], [7.658, 10.313, 23.081], [5.908, 3.947, 22.784], [7.658, 1.179, 24.556], [2.407, 2.474, 24.179], [0.657, 10.311, 23.079], [9.41, 3.943, 22.779], [7.66, 5.059, 23.06], [0.66, 1.178, 24.555], [4.155, 8.863, 24.599], [8.455, 2.333, 20.838], [4.158, 1.177, 24.554], [1.664, 3.1, 16.023], [6.996, 2.418, 19.42], [5.969, 6.349, 19.493], [10.188, 2.637, 20.024], [5.908, 9.201, 22.791], [7.66, 3.622, 24.593], [5.907, 1.229, 22.597], [5.906, 7.719, 24.17], [3.918, 6.57, 11.08], [4.828, 7.65, 18.273], [1.03, 5.363, 17.526], [4.156, 5.059, 23.062], [2.406, 9.198, 22.788], [7.582, 4.244, 21.03], [9.408, 1.224, 22.598], [5.618, 5.2, 14.904], [7.655, 6.424, 24.534], [5.802, 9.099, 19.402], [5.756, 4.105, 19.937], [9.19, 5.798, 19.224], [1.189, 0.028, 20.747], [4.156, 3.62, 24.595], [5.962, 3.914, 16.264], [2.529, 9.186, 20.13], [6.124, 7.754, 20.855], [4.603, 2.459, 20.305], [0.554, 8.076, 13.385], [2.82, 1.891, 18.113], [7.07, 10.309, 13.809], [8.228, 4.077, 11.991], [8.754, 3.885, 16.143], [10.066, 8.601, 16.707], [3.181, 8.209, 15.44], [0.155, 7.926, 17.976], [2.389, 1.991, 20.398], [9.492, 3.425, 17.405], [7.869, 5.144, 16.465], [8.477, 6.366, 13.453], [1.255, 4.267, 14.25], [4.064, 6.571, 14.263], [0.873, 1.087, 15.337], [7.293, 7.037, 15.23], [1.755, 9.83, 14.074], [2.903, 5.535, 15.874], [1.209, 7.682, 20.391], [5.575, 7.393, 16.56], [7.631, 2.852, 15.83]]}, "structure_after_r2SCAN": {"cell_angstrom": [10.5, 10.5, 30.0], "elements": "O Si O Si O O Si Si O Si O Si O O O O Si O O O O Si Si O O O Si O O O O O Si O O O O Si O O O O Si O O Si Si Si O O O Si O O Si O O O O O O Si Si O O O O O Si Si Si Si O Hf O O Hf O O O Hf Hf O O O Hf O Hf O Hf O O Hf O O O O Hf O O O O O Hf Hf O O Hf Hf O O Hf Hf O Hf O O Hf O O O O O O O O Hf O Hf O Hf O O O O O O Hf O O O Hf Hf Hf O Y O O O P P O O Y O O O Y Y Y Y O O O O O", "tags": "0011100001111100010101111001100101010111011010111111001101100000000000111122222221121211112122221211111121212222222221211112222111221212111121111111111111111111111111", "positions_angstrom": [[10.264, 2.8, 5.675], [2.263, 7.018, 7.219], [5.952, 7.875, 13.479], [8.533, 0.14, 13.39], [1.688, 8.319, 10.87], [3.798, 2.827, 8.464], [10.419, 5.594, 7.715], [8.931, 3.667, 6.184], [3.517, 6.931, 6.216], [5.846, 9.406, 12.989], [4.652, 1.184, 10.353], [3.822, 2.555, 10.074], [5.262, 0.457, 17.454], [4.011, 9.023, 10.036], [2.628, 7.058, 8.8], [5.298, 7.05, 8.04], [6.586, 6.3, 8.632], [8.509, 8.268, 16.373], [7.691, 7.498, 8.697], [8.636, 6.382, 10.789], [1.378, 5.684, 7.036], [1.321, 1.758, 11.796], [3.076, 9.508, 14.456], [8.934, 2.383, 10.001], [0.785, 0.308, 11.208], [4.754, 1.205, 6.523], [3.985, 2.627, 6.86], [6.05, 9.693, 11.352], [1.866, 1.928, 13.294], [5.816, 10.239, 8.493], [1.142, 0.468, 6.305], [4.268, 9.765, 13.376], [9.658, 3.0, 8.745], [2.97, 8.453, 17.831], [2.437, 2.69, 6.311], [2.338, 2.339, 10.663], [10.167, 6.987, 8.491], [7.914, 5.596, 12.081], [3.179, 0.102, 15.663], [9.46, 0.877, 14.459], [7.506, 3.908, 5.397], [1.781, 6.126, 13.231], [5.183, 10.168, 10.059], [3.308, 9.922, 7.615], [8.352, 1.285, 12.196], [5.055, 7.336, 6.453], [0.68, 9.519, 10.23], [9.054, 7.429, 9.61], [6.13, 5.478, 9.867], [0.07, 2.841, 11.895], [9.707, 8.793, 10.219], [5.098, 5.336, 11.042], [1.452, 8.335, 6.711], [1.031, 9.946, 8.711], [3.101, 7.712, 10.204], [4.412, 3.871, 10.898], [5.306, 8.948, 6.229], [6.212, 5.585, 12.205], [9.198, 9.222, 13.004], [5.923, 6.235, 5.587], [10.247, 4.506, 8.897], [1.723, 9.815, 7.29], [6.281, 4.722, 6.158], [6.855, 5.044, 7.648], [4.933, 3.802, 6.23], [8.547, 2.899, 7.566], [9.44, 5.187, 6.493], [0.447, 2.175, 8.16], [0.943, 2.064, 6.59], [4.836, 10.209, 7.187], [4.001, 1.076, 16.704], [8.974, 2.622, 11.602], [2.223, 3.78, 18.991], [1.981, 6.934, 16.676], [0.82, 6.177, 24.08], [0.815, 8.619, 24.142], [9.569, 2.231, 23.719], [2.565, 6.226, 22.122], [4.315, 6.176, 24.079], [2.566, 0.979, 22.138], [2.566, 7.472, 23.711], [2.93, 3.869, 17.05], [0.016, 9.867, 16.652], [9.566, 8.951, 22.328], [4.359, 2.406, 15.787], [6.068, 2.231, 23.719], [4.035, 7.434, 20.169], [5.884, 0.496, 19.407], [8.203, 7.716, 20.416], [2.674, 5.716, 19.976], [6.063, 6.23, 22.121], [0.708, 5.059, 20.477], [0.819, 4.814, 22.603], [2.566, 3.697, 22.322], [7.817, 8.619, 24.144], [0.817, 3.376, 24.138], [0.29, 7.614, 15.553], [9.566, 7.475, 23.712], [7.7, 0.148, 20.475], [4.333, 4.733, 20.553], [3.35, 5.963, 18.018], [9.744, 4.025, 14.669], [5.151, 4.002, 17.628], [9.902, 6.841, 19.95], [4.317, 10.065, 22.62], [4.141, 10.239, 20.427], [9.569, 6.227, 22.125], [10.561, 4.074, 18.559], [7.818, 10.067, 22.622], [6.068, 3.701, 22.324], [7.818, 0.934, 24.096], [2.567, 2.229, 23.72], [0.817, 10.066, 22.62], [9.57, 3.697, 22.32], [7.82, 4.813, 22.601], [0.82, 0.932, 24.096], [4.315, 8.617, 24.14], [8.596, 2.021, 20.365], [4.318, 0.931, 24.095], [1.627, 2.96, 15.867], [7.132, 2.132, 18.936], [6.105, 6.116, 19.047], [10.353, 2.324, 19.596], [6.068, 8.955, 22.332], [7.82, 3.376, 24.134], [6.067, 0.983, 22.138], [6.066, 7.473, 23.711], [3.935, 6.546, 11.089], [4.876, 7.406, 17.926], [1.071, 5.242, 17.27], [4.316, 4.813, 22.603], [2.566, 8.952, 22.329], [7.732, 3.908, 20.588], [9.568, 0.978, 22.139], [5.565, 4.946, 14.605], [7.815, 6.178, 24.074], [5.934, 8.854, 18.957], [5.91, 3.828, 19.519], [9.213, 5.438, 18.858], [1.269, -0.239, 20.386], [4.316, 3.374, 24.136], [5.995, 3.606, 15.849], [2.626, 8.936, 19.8], [6.299, 7.512, 20.414], [4.755, 2.197, 19.865], [0.336, 7.842, 13.276], [2.901, 1.599, 17.772], [6.934, 10.328, 13.76], [8.229, 4.012, 11.934], [8.777, 3.691, 15.784], [9.98, 8.459, 16.665], [3.068, 8.018, 15.121], [-0.011, 7.748, 17.95], [2.511, 1.744, 19.988], [9.505, 3.18, 17.028], [7.861, 4.914, 16.147], [8.572, 6.303, 13.352], [1.314, 4.136, 14.04], [4.136, 6.458, 14.037], [0.85, 0.925, 15.275], [7.325, 6.917, 15.08], [1.587, 9.656, 13.865], [2.889, 5.342, 15.535], [1.387, 7.402, 20.051], [5.437, 7.154, 16.126], [7.699, 2.651, 15.374]]}, "run_times": ["melt and quench of 2 cells with the learned potential PET-MAD, 64 runs (166 atoms): 2,109 to 5,119 s each on 4 vCPUs (AMD EPYC, Intel Xeon).", "r²SCAN relaxation, 128 runs (166 atoms): 110 to 1,414 s each on 16 vCPUs (AMD EPYC, Intel Xeon).", "HSE06 single point, 4 runs (166 atoms): 738 to 1,141 s each on 16 vCPUs (Intel Xeon)."]}